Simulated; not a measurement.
{"kind": "a ferroelectric domain wall's energy and its barrier to moving", "material": "HfO₂", "phase": "the polar orthorhombic phase (Pca2₁), with its long axis a, its polar and spacer layers of oxygen stacked along b, and its polar axis c. Its non-polar parent is taken as the cubic fluorite", "condition": "a bulk crystal strained across its polar axis, by −1% in both directions, with c relaxed, as in a film", "wall": "180° wall on (010), with the tetragonal pattern reversed and the polar layers shifted by half a cell", "domains": "B is A under the operation (−a,−b,−c) about a cation's site of the cubic fluorite. The tetragonal pattern is the oxygen columns' alternating shift along a.", "route": "As the wall moves, each oxygen stays within its own tetrahedron of cations.", "method": "Plane-wave PAW DFT at 0 K, with no applied field and no zero-point energy, in our DFT code, whose builds are named with the runs below. The main method is r²SCAN+rVV10, on whose forces the structures were relaxed. The periodic cell has 132 sites and two walls, and is 55 Å long. Its first two vectors are the single domain's, and its third was free, under that domain's own stress, so that the energies are enthalpies. The two domains were joined at a plane and relaxed. After a first, narrower search, the learned potential PET-MAD relaxed 180 shaken or shifted copies of one wall, in 2 rounds that each began from the lowest form so far. DFT relaxed 2 forms, that of the first search included, each with the second wall made an image of the first, and the wall's energy is half of the cell's excess. A form was barred if it changed the middle of a domain, moved the wall, left over 11.5 Å with no polar row, had a monoclinic layer or reversed the polarisation more than once. The step is a climbing elastic band of 15 images, on which one wall moves by 4.97 Å to its next like place, everywhere at once. PET-MAD relaxed 12 starting paths, and DFT 2 of them, with steps that the potential proposed. For those starts and steps, a rough term for long-range electric fields was added to the potential. r²SCAN and PBEsol each relaxed the main method's form again, on its own relaxed crystal's lattice, and its band too if that form lasted. The values in LDA and HSE06 are single points on the main method's structures, stretched to each one's own lattice, which tend to agree better than separate relaxations would. Our DFT code's energies are on a 4×4×1 k-mesh through Γ, where the relaxations had it shifted, at a cutoff of 540 eV (510 in HSE06). Its search for lower electronic states was on for each of those points, which were closed shells, without spin. A real wall moves far more easily, by small nuclei and with the help of heat.", "numerical_checks": "In a few early wurtzites and PbTiO₃, VASP's wall energies and barriers on the same structures lay within 3% of these. In 19 walls a search three times as wide changed no energy by over 0.1%, and lowered no barrier by over 3.4 mJ/m² (7%). In short cells of 17 wurtzites and PbTiO₃ the RPA's wall energies lay 3 to 14% over r²SCAN's, and its barriers within 9%. In AgI, CuI and CuBr its energies were 25 to 290% higher, and its barriers up to 41%. In nine fluorites its energies lay within 3%, but for the Pbca wall's, which were about 10 mJ/m² (35 to 71%) lower, and its barriers were up to 54% higher. In longer cells GaN's values moved by under 1%, and the energy and barrier of PbTiO₃'s 90° wall by 1.5 and 11%.", "series": ["The 180° wall on (010), with the tetragonal pattern reversed and the polar layers shifted by half a cell, moving so that each oxygen stays within its own tetrahedron of cations, in bulk HfO₂ that is strained across its polar axis, changing the biaxial strain"], "lab_check": "No measured wall energy, barrier or binding energy was found for HfO₂ or ZrO₂, so these values are unchecked. Of the first twelve 180° walls calculated in Hf₀.₅Zr₀.₅O₂, the main method's lowest is the one that is locally Pbca, which is the one that has been imaged (PMC8814215). That is a weak test, since earlier calculations agree. A preprint's line scans find more La at two of HfO₂'s walls than in the domains (arXiv:2603.15041), and our mark, set beforehand, was that La paired with a vacancy binds by over 0.05 eV at more than half of the walls. It does so at four of the six that were calculated, one of them by only 0.07 eV, and the other two give no binding, since the vacancy hops. That too is weak, as it tests only a sign, and our rule for telling a hop was settled after those runs.", "doubts": ["A step of this wall has several routes, often within about a tenth of each other, which the methods rank differently. All follow the main method's here, so another's own barrier can be lower, the LDA's perhaps by a third."], "barrier_to_one_step_mJ_per_m2": {"r²SCAN+rVV10": 445.3, "r²SCAN": 439.4, "PBEsol": 416.5, "LDA": 425.5, "HSE06": 410.3}, "frame": "The wall lies in the xy plane, with the domain A above it and B below, and a step moves it upwards, so that B grows. From the non-polar parent, A's cations are shifted against its anions towards +x, and B's towards −x, and at a 90° wall both towards +z as well. A row is a line of atoms along x.", "in_r²SCAN+rVV10": {"single_domain": {"lattice_Å": {"a": 5.179, "b": 4.967, "c": 5.076}, "tensile_stress_GPa": {"a": -5.3, "b": -5.1, "c": 0.0}, "change_of_polarisation_as_the_wall_passes_by_Berry_phases_µC_per_cm2": 114.3}, "expansion_across_the_wall_pm": 5, "offset_of_A's_cation_lattice_from_B's_along_x_and_y_pm": [-23, 0], "form": "The wall has split in two. The polarisation reverses across one spacer layer, as in the antipolar phase (Pbca), and the extra layer lies within one domain, between polar layers of the same sign.", "rows_across_the_wall": {"columns": "element, height above the wall (Å), shift along x (Å) from the middle of its four cations in the cubic parent", "rows": ["O -8.4 0.589", "O -8.4 0.590", "O -6.0 0.000", "O -6.0 -0.001", "O -3.5 0.609", "O -3.5 0.619", "O -1.0 0.015", "O -1.0 -0.018", "O 1.5 -0.600", "O 1.5 -0.562", "O 4.0 0.005", "O 4.0 -0.044", "O 6.5 -0.326", "O 6.5 -0.036", "O 8.9 -0.457", "O 8.9 -0.514"]}, "bonds_and_charges": {"about": "An ion's neighbours are the counter-ions within 1.27 times the mean of its three shortest bonds.", "in_a_domain": {"Hf": {"ions_by_number_of_neighbours": {"7": 4}, "shortest_mean_longest_bond_Å": [2.019, 2.134, 2.212], "least_and_most_Bader_charge": [2.73, 2.73]}, "O": {"least_and_most_Bader_charge": [-1.37, -1.36]}}, "within_2.9_Å_of_the_wall": {"Hf": {"ions_by_number_of_neighbours": {"7": 6}, "shortest_mean_longest_bond_Å": [2.009, 2.134, 2.243], "least_and_most_Bader_charge": [2.73, 2.73]}, "O": {"least_and_most_Bader_charge": [-1.37, -1.35]}}, "the_same_at_the_top_of_the_step": {"Hf": {"ions_by_number_of_neighbours": {"7": 2, "8": 2}, "shortest_mean_longest_bond_Å": [2.005, 2.18, 2.355], "least_and_most_Bader_charge": [2.74, 2.77]}, "O": {"least_and_most_Bader_charge": [-1.38, -1.34]}}}, "step": {"wall's_area_in_the_cell_Å2": 26.3, "images'_energies_meV": [0, 24, 145, 393, 586, 730, 631, 463, 342, 221, 161, 148, 170, 160, 67, 14, -2], "share_of_the_step's_dipole_by_formal_charges": [0.0, 0.04, 0.02, 0.13, 0.29, 0.42, 0.61, 0.8, 0.94, 0.94, 0.93, 0.94, 0.97, 0.99, 1.01, 1.05, 1.0], "furthest_move": "O, by 1.77 Å", "order": "The cell's 2 moving rows go one after another."}}, "in_r²SCAN": {"lattice_Å": {"a": 5.194, "b": 4.98, "c": 5.09}, "tensile_stress_GPa": {"a": -5.0, "b": -5.0, "c": 0.0}, "change_of_polarisation_as_the_wall_passes_by_Berry_phases_µC_per_cm2": 110.9}, "in_PBEsol": {"lattice_Å": {"a": 5.176, "b": 4.967, "c": 5.075}, "tensile_stress_GPa": {"a": -5.0, "b": -4.8, "c": 0.0}, "change_of_polarisation_as_the_wall_passes_by_Berry_phases_µC_per_cm2": 114.8}, "band_edges": {"about": "On the k-mesh, with the potentials lined up in the middles of the domains.", "r²SCAN+rVV10": {"gap_of_a_single_domain_eV": 4.994, "gap_of_the_cell_with_walls_eV": 4.343, "shifts_of_its_valence_and_conduction_edges_eV": [0.39, -0.26]}, "HSE06": {"gap_of_a_single_domain_eV": 6.13, "gap_of_the_cell_with_walls_eV": 5.444, "shifts_of_its_valence_and_conduction_edges_eV": [0.41, -0.28]}}, "structure_in_r²SCAN+rVV10": {"about": "The atoms within 5.5 Å of the plane where the domains were joined, in Å.", "cell": [[5.076, 0.0, 0.0], [0.0, 5.179, 0.0], [0.0, 0.0, 54.734]], "atoms": ["Hf 0.061 -0.174 -5.158", "Hf 2.599 2.763 -5.158", "O 1.932 1.937 -3.434", "O 4.469 0.652 -3.434", "O 1.941 4.523 -4.213", "O 4.479 3.245 -4.213", "Hf 0.045 2.412 -2.490", "Hf 2.583 0.177 -2.490", "O 1.303 1.237 -1.120", "O 3.841 1.352 -1.120", "O 1.270 3.946 -1.580", "O 3.808 3.821 -1.580", "Hf -0.008 -0.172 -0.210", "Hf 2.530 2.761 -0.210", "O 0.633 0.672 1.497", "O 3.171 1.917 1.496", "O 0.671 3.264 0.757", "O 3.209 4.504 0.757", "Hf -0.064 2.445 2.451", "Hf 2.474 0.144 2.451", "O 1.238 1.441 3.770", "O 3.776 1.148 3.770", "O 1.189 3.998 3.475", "O 3.727 3.770 3.474", "Hf -0.007 -0.078 4.827", "Hf 2.531 2.667 4.828"]}, "run_times": ["r²SCAN+rVV10 relaxation of the unit cell in our DFT code, with starts or steps proposed by the learned potential PET-MAD, and its Berry phases, 2 runs (12 atoms): 73 to 95 s each on 8 vCPUs (AMD EPYC).", "r²SCAN+rVV10 relaxations and elastic bands of a clean wall in our DFT code, with starts or steps proposed by the learned potential PET-MAD and a rough term for long-range fields (132 atoms): 17,485 s on 16 vCPUs (AMD EPYC).", "search for a wall's forms by the learned potential PET-MAD, with a rough term for long-range fields, 2 runs (132 atoms): 494 to 1,017 s each on 16 vCPUs (AMD EPYC).", "r²SCAN+rVV10 relaxation of a clean wall in our DFT code, with starts or steps proposed by the learned potential PET-MAD, 3 runs (132 atoms): 236 to 1,005 s each on 16 vCPUs (Intel Xeon).", "search for a wall's paths by the learned potential PET-MAD, with a rough term for long-range fields (132 atoms): 1,232 s on 16 vCPUs (Intel Xeon).", "r²SCAN+rVV10 elastic band of a clean wall in our DFT code, with starts or steps proposed by the learned potential PET-MAD and a rough term for long-range fields, 4 runs (132 atoms): 4,962 to 8,747 s each on 16 vCPUs (AMD EPYC, Intel Xeon).", "r²SCAN+rVV10 single points in our DFT code, with a search for lower electronic states (132 atoms): 950 s on 16 vCPUs (AMD EPYC).", "LDA relaxation of the unit cell in our DFT code, with starts or steps proposed by the learned potential PET-MAD, and its Berry phases, 2 runs (12 atoms): 55 to 97 s each on 8 vCPUs (AMD EPYC).", "LDA single points in our DFT code, with a search for lower electronic states (132 atoms): 562 s on 16 vCPUs (Intel Xeon Platinum 8488C).", "HSE06 relaxation of the unit cell in our DFT code, with starts or steps proposed by the learned potential PET-MAD, 2 runs (12 atoms): 63 to 91 s each on 8 vCPUs (AMD EPYC).", "HSE06 single points in our DFT code, with a search for lower electronic states (132 atoms): 180 s on one H100.", "r²SCAN relaxation of the unit cell in our DFT code, with starts or steps proposed by the learned potential PET-MAD, and its Berry phases, 2 runs (12 atoms): 61 to 95 s each on 8 vCPUs (AMD EPYC).", "r²SCAN relaxations and elastic bands of a clean wall in our DFT code, with starts or steps proposed by the learned potential PET-MAD and a rough term for long-range fields (132 atoms): 20,531 s on 16 vCPUs (AMD EPYC).", "r²SCAN relaxation of a clean wall in our DFT code, with starts or steps proposed by the learned potential PET-MAD, 2 runs (132 atoms): 219 to 339 s each on 16 vCPUs (AMD EPYC, Intel Xeon 6975P-C).", "r²SCAN elastic band of a clean wall in our DFT code, with starts or steps proposed by the learned potential PET-MAD and a rough term for long-range fields, 2 runs (132 atoms): 4,090 to 4,701 s each on 16 vCPUs (Intel Xeon 6975P-C).", "r²SCAN single points in our DFT code, with a search for lower electronic states (132 atoms): 1,354 s on 16 vCPUs (Intel Xeon 6975P-C).", "PBEsol relaxation of the unit cell in our DFT code, with starts or steps proposed by the learned potential PET-MAD, and its Berry phases, 2 runs (12 atoms): 63 to 70 s each on 8 vCPUs (AMD EPYC).", "PBEsol relaxations and elastic bands of a clean wall in our DFT code, with starts or steps proposed by the learned potential PET-MAD and a rough term for long-range fields (132 atoms): 19,861 s on 16 vCPUs (AMD EPYC).", "PBEsol relaxation of a clean wall in our DFT code, with starts or steps proposed by the learned potential PET-MAD, 2 runs (132 atoms): 245 to 539 s each on 16 vCPUs (AMD EPYC, Intel Xeon Platinum 8488C).", "PBEsol elastic band of a clean wall in our DFT code, with starts or steps proposed by the learned potential PET-MAD and a rough term for long-range fields, 2 runs (132 atoms): 4,183 to 5,863 s each on 16 vCPUs (Intel Xeon Platinum 8488C).", "PBEsol single points in our DFT code, with a search for lower electronic states (132 atoms): 369 s on 16 vCPUs (Intel Xeon 6975P-C)."]}